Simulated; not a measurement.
{"step": "the O vacancy + H₂ → 2 H on its cations", "site": "a vacancy of O", "place": "0.1 Å into the bixbyite In₂O₃ from interface 2, bixbyite In₂O₃(001) over amorphous Al₂O₃", "stack": "amorphous Al₂O₃ on bixbyite In₂O₃(001)", "series": ["the reactions of one O vacancy (at O220, a vacancy of O) in a stack of amorphous Al₂O₃ on bixbyite In₂O₃(001), by the reagent", "the step the O vacancy + H₂ → 2 H on its cations, at the O vacancy of bixbyite In₂O₃ in a stack of amorphous Al₂O₃ on bixbyite In₂O₃(001), by its depth at interface 2, bixbyite In₂O₃(001) over amorphous Al₂O₃"], "model": "The clean cell has 230 atoms and is 10.2 × 10.2 Å in the plane. It repeats 15 Å of bixbyite In₂O₃ and 12 Å of amorphous Al₂O₃, with no vacuum. The periodic stack has 15 Å of bixbyite In₂O₃(001), at its own lattice, and 12 Å of amorphous Al₂O₃, with two abrupt interfaces and no hydrogen. The glass was melted and quenched between the crystal's faces, with springs to keep the crystal whole, on the learned potential NEP89, and then annealed on the learned potential PET-MAD, while a restraint kept the layers from polarising along the normal. This one was chosen from 8 that r²SCAN relaxed, by their energies, gaps, built-in fields and odd coordinations. r²SCAN aged it by keeping whichever of 140 local disturbances lowered it, and relaxed its atoms and its period. It is one model of many possible local structures. The disorder of so small a cell leaves a built-in field of about 0.5 V/nm in the film, in HSE06, which shifts its levels with depth.", "method": "Plane-wave PAW DFT in our DFT code, with waves that fade out about a cutoff of 510 eV and end at 561, the one k-point (¼, ¼, ¼) and 0.01 eV of Gaussian smearing. A model of springs sketched routes for this step, with its possible partners and the sides from which they meet. A learned potential followed those, and proposed 2 routes. The meta-GGA r²SCAN took a single point at each one's top, and relaxed the ends of each, with all atoms free in a fixed lattice. It ran a climbing-image nudged elastic band of five inner images on 2 of them, and the one with about the lowest top is given, with a preference for the named bonds and for low ends. The screened hybrid HSE06 then relaxed that route's ends and band again. The values in the double range-separated hybrid HISS are single points on HSE06's structures. The values in r²SCAN+rVV10 and the GGA RPBE are single points on r²SCAN's structures. The periodic images of each stage's fitted dipole are removed by this study's own model of layered dielectrics. Every functional's start, top and end were solved with a search for lower electronic states. This is one step at one site of one model, and another mechanism can be lower. The energies have no vibrations, tunnelling or temperature.", "known_errors": "Against 10 measured activation energies of H₂'s reaction with dangling bonds and of the H's loss, with zero-point terms, HSE06 was 0.35 eV off on average (16% of their size). That missed our marks, but beat predicting no change between like cases. The others' mean misses were: HISS 0.36 eV (17%), r²SCAN 0.39 eV (18%). At the Si and Ge of a channel, its barriers counted from H₂ in the gas were on average 0.33 eV too low (21%), and its energies to free an H atom 0.48 eV too high (18%). Some of the measured barriers count from H₂ dissolved in the oxide, which could move that first error by 0.1 eV (6%) either way. Those are all in Si, SiGe, SiC or SiO₂, and no other material's, passivant's or step's energy was checked. In 162 cases drawn at random, a wider search from another seed found a top over 0.1 eV lower in r²SCAN for 11, by up to 1.05 eV (65% of its barrier). In 124 cases, VASP's r²SCAN barrier on the same structures differed by 0.01 eV on average (0.9%). A site alone was relaxed once from the clean stack's structure, with no search for lower forms. ", "notes": ["In HSE06 and r²SCAN an atom over 5 Å away moves by over 0.4 Å between the ends, so the energies may include a change in the stack itself.", "In HSE06 the path passes a well of at least 0.31 eV, so it is more than one step, and only one of its tops was climbed.", "In r²SCAN the path passes a well of at least 0.34 eV, so it is more than one step, and only one of its tops was climbed."], "conventions": "The reaction energy is the end's less the start's. Each is this route's own local minimum, with the reactants or the products side by side, and their lowest form can lie well under it. Atoms keep their numbers in the clean stack, but for added ones and the site's own H, which follow those, and z runs across the layers. Each near atom is given in one periodic image, so a bond may cross the cell's edge. An IAO charge is an atom's charge in our DFT code's intrinsic atomic orbitals.", "bonds_in_HSE06": {"broken": ["In1–In3", "Al133–O165", "Al133–O217", "Al149–O212", "Al150–O196", "Al150–O210", "Al152–O214", "H231–H232"], "formed": ["In1–H231", "In3–O89", "In3–H231", "In3–H232", "Al132–O175", "Al149–O186", "Al150–O212", "Al152–H232", "Al154–O214"]}, "barrier_eV": {"HSE06": 1.15, "HISS": 1.39, "r²SCAN": 0.9, "r²SCAN+rVV10": 0.89, "RPBE": 0.65}, "reverse_barrier_eV": {"HSE06": 1.7, "HISS": 1.97, "r²SCAN": 1.65, "r²SCAN+rVV10": 1.63, "RPBE": 1.37}, "reaction_energy_eV": {"HSE06": -0.55, "HISS": -0.58, "r²SCAN": -0.75, "r²SCAN+rVV10": -0.74, "RPBE": -0.72}, "eV over the neutral site alone and H₂ in the gas": {"start": {"HSE06": 0.98, "HISS": 0.92, "r²SCAN": 0.93, "r²SCAN+rVV10": 0.82, "RPBE": 1.41}, "top": {"HSE06": 2.13, "HISS": 2.31, "r²SCAN": 1.83, "r²SCAN+rVV10": 1.71, "RPBE": 2.06}, "end": {"HSE06": 0.42, "HISS": 0.34, "r²SCAN": 0.19, "r²SCAN+rVV10": 0.07, "RPBE": 0.69}}, "agreement_of_the_functionals": {"spread_of_the_barrier": "0.74 eV, or 64% of HSE06's barrier", "all_give_the_reaction_energy_one_sign": true}, "paths": {"HSE06": {"distance_along_it_angstrom": [0.0, 1.54, 3.01, 4.38, 5.89, 7.05, 8.06], "uncorrected_energy_eV": [0.0, 0.51, 0.86, 0.56, 1.16, -0.16, -0.53], "lengths_angstrom": {"In1–In3": [2.85, 3.12, 3.74, 3.9, 4.07, 3.83, 3.68], "In1–H231": [2.67, 2.59, 2.53, 2.45, 1.92, 1.82, 1.86], "In3–O89": [3.01, 2.62, 2.31, 2.27, 2.16, 2.15, 2.22], "In3–H231": [3.14, 3.23, 3.31, 3.33, 2.77, 2.55, 1.99], "In3–H232": [2.46, 2.5, 2.55, 2.57, 1.99, 1.81, 1.87], "Al132–O175": [2.85, 2.69, 2.17, 2.21, 2.19, 2.2, 2.14], "Al133–O165": [1.99, 2.13, 2.56, 2.98, 2.98, 2.99, 2.98], "Al133–O217": [1.98, 2.02, 2.15, 2.58, 2.65, 2.65, 2.68], "Al149–O186": [3.08, 2.12, 1.86, 1.82, 1.81, 1.81, 1.82], "Al149–O212": [1.81, 1.99, 2.7, 2.98, 2.98, 2.97, 3.03], "Al150–O196": [2.12, 2.37, 2.79, 3.51, 3.49, 3.49, 3.45], "Al150–O210": [1.9, 1.88, 1.9, 2.81, 2.78, 2.77, 2.71], "Al150–O212": [3.87, 3.65, 3.07, 1.87, 1.87, 1.86, 1.86], "Al152–O214": [1.81, 2.06, 2.72, 2.79, 2.77, 2.58, 2.54], "Al152–H232": [3.1, 3.05, 2.68, 2.64, 2.05, 1.65, 1.68], "Al154–O214": [2.81, 2.17, 1.92, 1.89, 1.88, 1.92, 1.93], "H231–H232": [0.76, 0.77, 0.77, 0.77, 0.98, 2.0, 2.36]}}, "r²SCAN": {"distance_along_it_angstrom": [0.0, 1.41, 2.79, 4.23, 5.69, 6.86, 7.9], "uncorrected_energy_eV": [0.0, 0.32, 0.73, 0.39, 0.91, -0.37, -0.73], "lengths_angstrom": {"In1–In3": [2.89, 3.16, 3.69, 3.88, 4.06, 3.82, 3.66], "In1–H231": [2.67, 2.57, 2.52, 2.45, 1.93, 1.83, 1.87], "In3–O89": [2.87, 2.51, 2.32, 2.27, 2.17, 2.16, 2.22], "In3–H231": [3.17, 3.26, 3.3, 3.31, 2.77, 2.57, 1.99], "In3–H232": [2.46, 2.52, 2.54, 2.55, 2.0, 1.81, 1.86], "Al132–O175": [2.87, 2.73, 2.23, 2.21, 2.19, 2.21, 2.14], "Al133–O165": [2.0, 2.13, 2.52, 2.98, 2.99, 3.0, 2.99], "Al133–O217": [1.97, 2.02, 2.11, 2.57, 2.64, 2.65, 2.68], "Al149–O186": [3.0, 2.1, 1.88, 1.82, 1.81, 1.81, 1.82], "Al149–O212": [1.82, 2.01, 2.56, 2.99, 2.98, 2.97, 3.03], "Al150–O196": [2.11, 2.38, 2.77, 3.51, 3.5, 3.5, 3.46], "Al150–O210": [1.91, 1.88, 1.91, 2.81, 2.78, 2.78, 2.71], "Al150–O212": [3.86, 3.61, 3.11, 1.88, 1.87, 1.86, 1.86], "Al152–O214": [1.82, 1.98, 2.71, 2.8, 2.79, 2.6, 2.58], "Al152–H232": [3.11, 3.07, 2.65, 2.63, 2.05, 1.64, 1.67], "Al154–O214": [2.81, 2.25, 1.93, 1.89, 1.88, 1.92, 1.92], "H231–H232": [0.76, 0.77, 0.77, 0.77, 0.97, 2.01, 2.36]}}}, "hydrogen's_vibrations_in_r²SCAN": {"moving_atoms_with_all_others_held": ["H231", "H232"], "harmonic_modes_per_cm": {"start": [411, 472, 677, 869, 1049, 4088], "top": ["444i", 535, 798, 1133, 1234, 1530], "end": [618, 671, 843, 903, 1532, 1884], "H₂ in the gas": [4437]}, "zero_point_energy_to_add_eV": {"barrier": {"H": -0.145, "D": -0.102}, "top_over_H₂_in_the_gas": {"H": 0.05, "D": 0.03}, "reverse_barrier": {"H": -0.076, "D": -0.054}, "reaction_energy": {"H": -0.069, "D": -0.049}}}, "rates": {"about": "Estimates as (kT/h) exp(−barrier/kT), with any zero-point term above, and with no entropy or tunnelling. They are for atoms that already lie as at that end, so the supply of a reactant isn't in them. A barrier under 0.15 eV has none, nor has a path with no top between its ends, or an end that is held or that lies over a dip. The isotope ratio is from the harmonic partition functions of the modes above. An error of 0.1 eV is a factor of 18 at 125 °C, and of 6 at 400 °C.", "forward at 125 °C": {"log10_per_second": {"HSE06": 0.2, "HISS": -2.8, "r²SCAN": 3.4, "r²SCAN+rVV10": 3.5, "RPBE": 6.5}, "spread_in_decades": 9.3, "rate_over_that_with_D_for_every_moving_H": 4.4}, "forward at 400 °C": {"log10_per_second": {"HSE06": 5.6, "HISS": 3.8, "r²SCAN": 7.5, "r²SCAN+rVV10": 7.6, "RPBE": 9.4}, "spread_in_decades": 5.6, "rate_over_that_with_D_for_every_moving_H": 2.7}, "reverse at 125 °C": {"log10_per_second": {"HSE06": -7.6, "HISS": -11.1, "r²SCAN": -7.0, "r²SCAN+rVV10": -6.8, "RPBE": -3.5}, "spread_in_decades": 7.6, "rate_over_that_with_D_for_every_moving_H": 2.1}, "reverse at 400 °C": {"log10_per_second": {"HSE06": 1.0, "HISS": -1.0, "r²SCAN": 1.4, "r²SCAN+rVV10": 1.5, "RPBE": 3.5}, "spread_in_decades": 4.5, "rate_over_that_with_D_for_every_moving_H": 1.7}}, "electrons_in_HSE06": {"gap of bixbyite In₂O₃, eV": 2.6, "start": {"iao_charges": {"H231": 0.12, "H232": -0.03, "Al152": 1.35, "In3": 0.79, "In1": 0.96}, "localised orbitals over the valence edge of bixbyite In₂O₃": [{"eV": 1.84, "spin": "both", "filling": 1.0, "largest_shares": {"In3": 0.26, "In1": 0.14, "O94": 0.09, "O107": 0.09}}]}, "top": {"iao_charges": {"H231": -0.13, "H232": 0.01, "Al152": 1.15, "In3": 0.87, "In1": 1.15}, "localised orbitals over the valence edge of bixbyite In₂O₃": [{"eV": 2.05, "spin": "both", "filling": 1.0, "largest_shares": {"H231": 0.17, "In3": 0.16, "H232": 0.15, "Al152": 0.08}}]}, "end": {"iao_charges": {"H231": -0.23, "H232": -0.25, "Al152": 1.25, "In3": 1.09, "In1": 1.14}, "localised orbitals over the valence edge of bixbyite In₂O₃": [{"eV": 0.21, "spin": "both", "filling": 1.0, "largest_shares": {"H232": 0.15, "H231": 0.13, "O191": 0.07, "O94": 0.05}}]}}, "ends_in_HSE06": {"start": [{"atom": "H231", "bonds_angstrom": {"H232": 0.756}}, {"atom": "H232", "bonds_angstrom": {"H231": 0.756}}, {"atom": "Al152", "bonds_angstrom": {"O212": 1.741, "O168": 1.768, "O211": 1.799, "O214": 1.807}, "bond_angles_degrees": [87.7, 90.9, 104.8, 106.9, 133.6, 137.1]}, {"atom": "In3", "bonds_angstrom": {"O107": 2.103, "O95": 2.132, "O192": 2.198, "In1": 2.845}, "bond_angles_degrees": [83.9, 105.3, 105.5, 112.8, 116.9, 128.3]}, {"atom": "In1", "bonds_angstrom": {"O173": 2.177, "O112": 2.198, "O106": 2.215, "O94": 2.239, "O90": 2.278, "In3": 2.845}}], "end": [{"atom": "H231", "bonds_angstrom": {"In1": 1.862, "In3": 1.987}, "bond_angles_degrees": [145.6]}, {"atom": "H232", "bonds_angstrom": {"Al152": 1.683, "In3": 1.867}, "bond_angles_degrees": [149.6]}, {"atom": "Al152", "bonds_angstrom": {"H232": 1.683, "O168": 1.74, "O212": 1.756, "O211": 1.822}, "bond_angles_degrees": [89.9, 92.7, 109.1, 116.7, 118.9, 127.1]}, {"atom": "In3", "bonds_angstrom": {"H232": 1.867, "H231": 1.987, "O107": 2.082, "O95": 2.142, "O192": 2.192, "O89": 2.223}}, {"atom": "In1", "bonds_angstrom": {"H231": 1.862, "O112": 2.11, "O173": 2.136, "O94": 2.19, "O106": 2.232, "O90": 2.237}}]}, "near_atoms_in_HSE06_angstrom": {"start": {"H232": [0.89, 0.02, -0.72], "H231": [1.56, -0.09, -1.06], "In3": [-0.38, 0.64, 1.29], "Al152": [-1.64, -1.51, -1.67], "In1": [1.48, -1.51, 1.2], "O187": [-0.21, 1.39, -2.63], "Al137": [1.22, 1.83, -1.58], "O168": [-0.08, -1.35, -2.5], "O192": [-0.23, 2.16, -0.29], "O211": [-2.3, -2.44, -0.28], "O107": [-2.12, -0.16, 2.17], "O173": [0.6, -3.03, -0.1], "O95": [0.54, 2.13, 2.5], "Al149": [-1.5, 1.74, -1.53], "O174": [2.53, 2.26, -0.19], "O169": [2.14, 0.71, -2.7], "O94": [2.53, -0.03, 2.51], "O212": [-2.27, 0.1, -1.47], "O90": [0.12, -2.62, 2.65], "O112": [3.2, -0.97, -0.05], "Al131": [0.63, 0.18, -3.68], "In5": [-3.57, -1.36, 1.19], "O167": [-3.11, 2.45, -1.29], "O89": [-2.38, 2.59, 2.43], "O109": [-4.4, 0.27, 0.12], "Al144": [-0.28, -2.85, -3.41], "Al139": [-4.05, 0.69, -1.57], "O214": [-2.02, -2.86, -2.8], "O106": [2.93, -2.92, 2.1], "Al154": [-3.36, -3.93, -0.57], "Al150": [-2.63, 0.15, -5.32], "O186": [-0.88, 3.95, -3.58], "Al132": [3.71, 0.87, -3.39], "O165": [-2.03, 2.15, -5.51], "O175": [-4.72, -1.01, -2.1], "O210": [-1.95, 0.47, -7.07], "O196": [-4.33, 0.76, -6.43], "Al133": [-2.88, 2.14, -7.31], "O217": [-2.1, 3.92, -7.7]}, "top, those over 0.1 Å from the start": {"H232": [0.0, 0.0, 0.0], "H231": [0.96, -0.2, -0.01], "In3": [-1.15, 1.29, 0.97], "Al152": [-1.33, -0.78, -1.36], "In1": [1.75, -1.55, 1.1], "O187": [-0.18, 1.18, -2.3], "Al137": [1.35, 1.78, -1.5], "O168": [-0.04, -1.39, -2.39], "O192": [-0.09, 2.79, -0.45], "O211": [-2.04, -2.07, -0.26], "O173": [0.76, -3.02, -0.06], "O95": [0.43, 2.12, 2.32], "Al149": [-1.22, 2.59, -1.87], "O169": [2.23, 0.59, -2.55], "O94": [2.53, -0.01, 2.4], "O212": [-2.52, -0.03, -2.42], "O90": [0.27, -2.4, 2.55], "O112": [3.44, -0.95, -0.02], "Al131": [0.74, 0.09, -3.56], "O167": [-2.96, 2.49, -1.41], "O89": [-2.29, 2.67, 2.19], "O109": [-4.14, 0.35, 0.02], "Al144": [-0.46, -2.9, -3.18], "Al139": [-3.99, 0.81, -1.69], "O214": [-2.09, -3.17, -2.52], "O106": [3.11, -2.94, 2.05], "Al154": [-2.99, -3.66, -0.94], "Al150": [-2.39, 0.21, -4.28], "O186": [-0.97, 3.77, -3.22], "Al132": [3.82, 0.73, -3.31], "O165": [-1.83, 1.91, -4.84], "O175": [-5.06, -0.72, -2.28], "O210": [-2.03, 0.63, -7.0], "O196": [-4.72, 0.96, -6.77], "Al133": [-3.26, 1.81, -7.45], "O217": [-2.08, 4.11, -8.02]}, "end, those over 0.1 Å from the start": {"H232": [-1.55, 0.34, -0.36], "H231": [0.59, -0.02, 0.58], "In3": [-0.85, 1.24, 1.12], "Al152": [-1.45, -0.93, -1.46], "In1": [1.65, -1.45, 1.12], "O187": [-0.17, 1.19, -2.32], "Al137": [1.35, 1.76, -1.49], "O168": [-0.07, -1.41, -2.4], "O192": [-0.12, 2.68, -0.37], "O211": [-2.09, -2.14, -0.26], "O107": [-2.02, -0.11, 2.19], "O173": [0.74, -2.98, -0.05], "O95": [0.56, 2.2, 2.41], "Al149": [-1.24, 2.54, -1.84], "O169": [2.22, 0.58, -2.55], "O94": [2.6, 0.02, 2.45], "O212": [-2.59, -0.09, -2.51], "O90": [0.26, -2.43, 2.58], "O112": [3.33, -0.9, -0.04], "Al131": [0.72, 0.1, -3.57], "In5": [-3.49, -1.33, 1.14], "O167": [-2.98, 2.46, -1.42], "O89": [-2.2, 2.64, 2.2], "O109": [-4.21, 0.29, -0.02], "Al144": [-0.46, -2.92, -3.2], "Al139": [-4.01, 0.8, -1.71], "O214": [-2.11, -3.14, -2.52], "O106": [3.1, -2.89, 2.02], "Al154": [-3.03, -3.68, -0.92], "Al150": [-2.43, 0.2, -4.34], "O186": [-0.99, 3.76, -3.17], "Al132": [3.81, 0.73, -3.32], "O165": [-1.85, 1.92, -4.85], "O175": [-5.12, -0.71, -2.3], "O210": [-2.06, 0.62, -6.99], "O196": [-4.75, 0.95, -6.78], "Al133": [-3.3, 1.8, -7.45], "O217": [-2.08, 4.12, -8.01]}}, "other_routes_in_r²SCAN": ["Its top lies 0.01 eV over the given one's."], "run_times": ["r²SCAN relaxation in our DFT code (230 atoms): 73 s on 16 vCPUs (AMD EPYC).", "r²SCAN single point with a search for lower states in our DFT code, 5 runs (229 to 231 atoms): 92 to 295 s each on 16 vCPUs (AMD EPYC, Intel Xeon).", "sketches of the reaction's routes from a model of springs: 7 s on 2 vCPUs (AMD EPYC).", "searches for saddles and their ends with a learned potential, and not DFT (231 atoms): 53 s on one shared H100.", "r²SCAN single point in our DFT code, 2 runs (231 atoms): 29 to 39 s each on 16 vCPUs (AMD EPYC).", "r²SCAN relaxation of a reaction's end in our DFT code, 5 runs (229 to 231 atoms): 66 to 144 s each on 16 vCPUs (AMD EPYC).", "r²SCAN elastic band in our DFT code, 2 runs (231 atoms): 1,671 to 1,766 s each on 16 vCPUs (Intel Xeon).", "HSE06 relaxation in our DFT code (230 atoms): 186 s on 16 vCPUs (AMD EPYC).", "HSE06 single point with a search for lower states in our DFT code (230 atoms): 371 s on 32 vCPUs (AMD EPYC).", "HSE06 relaxation of a reaction's end in our DFT code (231 atoms): 290 s on 16 vCPUs (AMD EPYC).", "HSE06 relaxation of a reaction's end in our DFT code, 2 runs (229 to 231 atoms): 11 to 16 s each on one H200.", "HSE06 elastic band in our DFT code (231 atoms): 91 s on one H200.", "HSE06 single point with a search for lower states in our DFT code, 4 runs (229 to 231 atoms): 27 to 31 s each on one H200.", "HISS single point with a search for lower states in our DFT code, 4 runs (229 to 231 atoms): 40 to 47 s each on one H200.", "HISS single point with a search for lower states in our DFT code (230 atoms): 462 s on 32 vCPUs (AMD EPYC).", "RPBE single point with a search for lower states in our DFT code, 5 runs (229 to 231 atoms): 61 to 139 s each on 16 vCPUs (AMD EPYC, Intel Xeon).", "r²SCAN+rVV10 single point with a search for lower states in our DFT code, 5 runs (229 to 231 atoms): 81 to 189 s each on 16 vCPUs (AMD EPYC, Intel Xeon).", "r²SCAN displacements of hydrogen in our DFT code, 3 runs (231 atoms): 197 to 464 s each on 16 vCPUs (AMD EPYC, Intel Xeon)."]}